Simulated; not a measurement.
{"formula": "CuPtS4", "space_group": "C2/c", "property": "magnetic moments under pressure", "method": {"name": "r²SCAN+rVV10, from cells of slightly less and more volume with the shape and atoms relaxed, at 0 K", "program": "dft", "known_error": "In our tests of r²SCAN on three strongly magnetic metals, the net moment's fall with pressure was within 12% of the measured one in two of them, but three times too small in YFe₂, and in 29 crystals whose d ln m/d ln V was 1 or more, another meta-GGA found no magnetic order in half, and typically differed by a factor of two in the rest."}, "notes": ["Its molecules, chains or layers are only weakly bound to one another, so the modulus, and any slope per GPa, is rough.", "The values leave out spin–orbit coupling."], "caution": "The crystal's structure or ground state is in some doubt; see the notes after the results.", "structure": {"cell": {"a": 12.09, "b": 8.763, "c": 5.447, "beta": 115.51}, "sites": [["Cu", "4e", 0, 0.2206, 0.25], ["Pt", "4c", 0.25, 0.25, 0], ["S", "8f", 0.0695, 0.1413, 0.9482], ["S", "8f", 0.1863, 0.309, 0.5474]], "relaxed_in": "r²SCAN+rVV10", "starting_structure": "a calculated one from the Alexandria database"}, "values": {"log_moment_slope_with_log_volume": -1.0, "hydrostatic_bulk_modulus_GPa": 8.1}, "ground_state": {"method": "r²SCAN+rVV10", "program": "dft", "energy_above_hull_meV_per_atom": 146, "magnetic_order": "antiferromagnetic"}, "notes_on_the_results": {"notes": ["With 2% less and more volume (steps of 0.02 in ln V), and the shape and atoms relaxed, in the same magnetic order, the pressure changes by +0.18 and −0.15 GPa, which is a bulk modulus of 8.1 GPa. Each 1% of volume changes a by −0.20%, b by 1.20% and c by −0.02%, and the angles too.", "The integral of the spin density's size, which is 0.11 μB per atom, changes by +1.59% when squeezed and by −2.43% when stretched, so d ln m/d ln V is −1.00.", "The remaining notes are on the crystal's structure and ground state.", "Only some starts reach its moments, and DFT often gives such a metal moments that the real one lacks, so this one's may not be real.", "The ground state's bands, in r²SCAN+rVV10, touch or overlap only slightly, and that functional can close a real gap."]}, "run_times": {"this_property": ["r²SCAN+rVV10 relaxation in a fixed cell, 7 runs (12 atoms, 320 k-points, spin-polarised): from 47 s (2 steps) to 2.2 min (4 steps) on 16 vCPUs (AMD EPYC), summing to 10 min."]}}